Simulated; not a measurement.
{"formula": "LaCuO3", "space_group": "Ama2", "property": "dielectric response", "method": {"name": "r²SCAN perturbation theory, at 0 K", "program": "dft"}, "notes": ["In our tests on crystals that have gaps under 1.5 eV and no Pb or Bi, the electronic permittivity was up to 40% off.", "Our six compounds of Cu had electronic permittivities 15 to 38% too high.", "The indices and the reflectance, at normal incidence, hold well below the gap and above the vibrations, and the polarisability is by Clausius and Mossotti's relation. A single permittivity is a mean over directions, and the single index and the reflectance follow from the mean electronic permittivity. The principal indices are listed lowest first, and the birefringence is their spread.", "Tensors have x along a and y in the plane of a and b, and a Born tensor is that of the atom at its site's listed position, with a row for each direction of the field. An element's sites are numbered in the structure's order.", "The listed frequencies are harmonic, at Γ and transverse, with each degenerate set given once. Stability away from Γ wasn't calculated.", "The static permittivity is for a cell that keeps its shape, so it leaves out any part from a piezoelectric strain.", "The remaining notes are on the crystal's structure and ground state.", "In our tests on oxides and fluorides of Cu or Ag that is beyond divalent, the gap in r²SCAN was typically 45 to 65% narrower than HSE06's, which may itself be too wide."], "caution": "Some of these results are doubtful; see the notes after them.", "values": {"static_permittivity": 13.7, "electronic_permittivity": 6.16, "ionic_permittivity": 7.55, "refractive_index": 2.48, "principal_refractive_indices": [2.173, 2.424, 2.809], "birefringence": 0.635, "reflectance_below_the_gap": 0.181, "electronic_polarisability_Å3_per_formula_unit": 10.5, "static_permittivity_tensor": [[15.2, 0, 0], [0, 13.2, 0], [0, 0, 12.8]], "electronic_permittivity_tensor": [[7.89, 0, 0], [0, 5.88, 0], [0, 0, 4.72]], "born_charges_e": [{"site": "La", "mean": 4.36, "tensor": [[4.18, 0, 0], [0, 4.51, 0.17], [0, 0.91, 4.38]]}, {"site": "Cu", "mean": 1.54, "tensor": [[2.64, 0, 0], [0, 1.42, 0.95], [0, 0.48, 0.56]]}, {"site": "O1", "mean": -1.64, "tensor": [[-2.09, 0.76, 0], [0.17, -1.82, 0], [0, 0, -1.0]]}, {"site": "O2", "mean": -2.13, "tensor": [[-2.37, -0.64, -0.5], [-0.42, -2.05, -0.24], [-0.25, -0.01, -1.97]]}], "infrared_active_frequencies_cm-1": [110, 127, 153, 179, 180, 195, 217, 248, 281, 305, 316, 414, 424, 444, 471, 512, 513, 581, 609, 637, 663], "permittivity_that_each_adds": [0.01, 0.39, 1.13, 1.28, 0.66, 0.97, 0.1, 0.35, 0.0, 0.94, 0.22, 0.33, 0.1, 0.01, 0.07, 0.0, 0.04, 0.69, 0.06, 0.14, 0.05], "other_optical_frequencies_cm-1": [131, 197, 260, 353, 395, 593], "highest_polar_longitudinal_frequency_cm-1": 678}, "structure": {"cell": {"a": 5.423, "b": 12.742, "c": 4.024}, "sites": [["La", "4b", 0.25, 0.1642, 0], ["Cu", "4b", 0.25, 0.4239, 0.1439], ["O", "4a", 0, 0, 0.8568], ["O", "8c", 0.0178, 0.3345, 0.9909]], "relaxed_in": "r²SCAN", "starting_structure": "a calculated one from the Alexandria database"}, "ground_state": {"method": "r²SCAN", "program": "dft", "energy_above_hull_meV_per_atom": 23, "magnetic_order": "none"}, "notes_on_the_results": {"notes": ["The k-mesh may be coarse for the vibrations. It wasn't refined further, since a small error in their forces would change the static permittivity by under 4%.", "The least direct gap is only 1.38 eV in r²SCAN, whose gaps are usually too narrow, so the electronic permittivity and the figures that follow from it may be too large. In our tests r²SCAN's ε∞ was 7% above measurement in GaAs, but 29% in Cu₂O, whose band edge has d states.", "Of the 7.55 that the ions add to the mean permittivity, 1.28 comes from the vibration at 179 cm⁻¹ (kinetic energy 40% La, 37% Cu and 23% O), 1.13 from that at 153 cm⁻¹ (64% La and 29% Cu) and 0.97 from that at 195 cm⁻¹ (51% Cu, 25% La and 24% O). The lowest vibration that adds 0.1 or more is at 127 cm⁻¹ (68% La, 21% Cu and 11% O), and adds 0.39. The polar vibrations' mean frequency, weighted by what each adds and taken over inverse squares, is 202 cm⁻¹.", "The lowest optical vibration's kinetic energy is 92% La, and the highest one's 85% O and 15% Cu.", "The remaining notes are on the crystal's structure and ground state.", "The crystal lies 23 meV per atom above another structure of this formula, a measured one (COD 1551940) in space group R-3c."], "on_the_method": {"known_error": "In our tests against measurements, in r²SCAN, electronic permittivities over 5, in transition metals' compounds, were typically 16% too high (12 crystals), and static ones under 20 in those compounds were 13% off (10, mostly measured at room temperature)."}}, "run_times": {"this_property": ["r²SCAN DFPT Γ-point phonons, permittivity and Born charges with their ground state (10 atoms, 162 k-points, further k-points of its own for the field's response): 39 s on 16 vCPUs (AMD EPYC)."]}}